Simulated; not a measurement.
{"formula": "FrYbI3", "space_group": "Cmcm", "property": "electric field gradients and quadrupole couplings", "method": {"name": "r²SCAN+rVV10", "program": "dft", "known_error": "In our tests on 74 crystals, 83 quadrupole couplings of various elements lay typically 10% from the measured ones, and within 25% four times in five, though small ones can be far off."}, "notes": ["The gradients are for atoms at rest. Vzz is the tensor's principal value of largest size. A coupling is the size of eQVzz/h, for the isotope's tabulated quadrupole moment Q (Stone, IAEA, INDC(NDS)-0833, 2021). A site's number counts its element's sites in the structure's order.", "Spin–orbit coupling is left out, which can move the gradients at and beside Yb and I. In our tests it moved some heavy elements' by next to nothing, and Bi's in Bi₂Se₃ by over half.", "We haven't compared a gradient at Fr with measurement, so the known error doesn't cover it.", "The remaining notes are on the crystal's structure and ground state.", "Nearly all the compounds of Fr from which the hull is built are copies of like elements' compounds, so a missing competing phase is likelier than usual.", "r²SCAN binds trivalent Yb too weakly, by about 0.6 eV for each Yb atom beyond its usual error, and divalent YbCl₂ by 0.4, in our tests against measurement.", "r²SCAN puts ytterbium's filled 4f states too high, so the real gap may be much wider than r²SCAN's.", "The ground state's two gaps alone don't show whether spin–orbit coupling has inverted the bands.", "With spin–orbit coupling a gap in r²SCAN+rVV10 is usually too narrow, unless the bands are inverted, so it needn't be nearer the real one than the gap without."], "caution": "Some of these results are doubtful; see the notes after them.", "structure": {"cell": {"a": 4.572, "b": 15.621, "c": 12.155}, "sites": [["Fr", "4c", 0, 0.2524, 0.25], ["Yb", "4a", 0, 0, 0], ["I", "4c", 0, 0.9576, 0.25], ["I", "8f", 0, 0.3667, 0.5376]], "relaxed_in": "r²SCAN+rVV10", "starting_structure": "a guess, made by putting other elements into another crystal's structure, with its cell estimated from like compounds, by learned potentials and a fit to DFT's volumes"}, "values": {"sites": {"Fr": {"Vzz_1e21_V_per_m2": 13.1, "asymmetry": 0.17}, "Yb": {"Vzz_1e21_V_per_m2": 2.26, "asymmetry": 0.7}, "I1": {"Vzz_1e21_V_per_m2": 16.1, "asymmetry": 0.83, "Vzz_axis": "along c", "isotope": "127I", "quadrupole_coupling_size_MHz": 268, "highest_NQR_line_MHz": 73.0}, "I2": {"Vzz_1e21_V_per_m2": -10.6, "asymmetry": 0.52, "Vzz_axis": "at 82° to its shortest bond (to Yb)", "isotope": "127I", "quadrupole_coupling_size_MHz": 176, "highest_NQR_line_MHz": 50.3}}}, "ground_state": {"method": "r²SCAN+rVV10", "program": "dft", "energy_above_hull_meV_per_atom": 0, "magnetic_order": "none"}, "notes_on_the_results": {"notes": ["By Löwdin's projections, I1's p orbital along the axis of Vzz holds 1.75 electrons, and the two across it 1.84 each on average; I2's p orbital along the axis of Vzz holds 1.85 electrons, and the two across it 1.79 each on average. These counts move charge from anions to cations, so they compare only between sites with like neighbours, and to about 0.03 electron. In our tests an imbalance of under 0.2 electron followed the gradient poorly.", "Where the asymmetry is near 1, Vzz's sign and axis say little."]}, "run_times": {"this_property": ["r²SCAN+rVV10 single point with electric field gradients (10 atoms, 96 k-points): 86 s on 4 vCPUs (Intel Xeon).", "r²SCAN+rVV10 single point (10 atoms, 96 k-points): 82 s on 4 vCPUs (Intel Xeon).", "Together these used 11 vCPU-minutes."]}}